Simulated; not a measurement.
{"formula": "TcRh6Sn", "space_group": "P4/mmm", "property": "relaxed structure and formation energy", "method": {"name": "r²SCAN", "program": "dft", "known_error": "On alloys and other crystals with few anions or none in our tests, it missed measured formation enthalpies by 0.05 eV per atom and volumes by 1.5% on average. Its competing phases and elements may have used any of our builds. Put on one zero, their energies agreed within 0.13 meV per atom in nine of ten, but about one magnetic run in fifty ended in another state."}, "notes": ["A learned potential took the relaxation's first steps, and DFT finished it. No distortion of lower symmetry was looked for, except any that an order of spins or orbitals brings, so the crystal may be unstable against one.", "The values with spin–orbit coupling rest on a further run, with no atom moved. All the others leave it out.", "The hull is built from a list of measured and predicted phases of these elements, in the same method. Most of those were relaxed by a learned potential and then loosely by DFT, which in a few left the potential's cell as it was.", "In our tests the cohesive energies of 22 transition metals missed by 0.4 eV per atom on average, and a compound carries its elements' errors in proportion.", "The density takes Tc's mass number as 98.", "The states at the Fermi level are averaged over about 0.1 eV.", "A label such as Rh1 counts that element's sites, in the structure's order.", "The formation energy is relative to hcp Tc, fcc Rh and grey Sn.", "Our list of phases has no other structure of this formula, so none was compared.", "r²SCAN puts grey tin, the reference for Sn, about 0.1 eV per atom too far below white tin, the metal (against the real difference in Mehl et al., arXiv:2010.07168). So a metal's formation energy can be about 0.1 eV too high for each Sn atom, as our fit to measured intermetallics also finds, with a wide scatter. That changes its energy above the hull only where elemental Sn is a competing phase.", "Technetium has no stable isotope, so this crystal is radioactive."], "values": {"formation_energy_eV_per_atom": -0.217, "energy_above_hull_meV_per_atom": 0, "cohesive_energy_eV_per_atom": 5.49, "band_gap_eV": 0.0, "states_at_fermi_level_per_eV_per_atom": 0.65, "unenhanced_sommerfeld_coefficient_mJ_per_K2_per_mol_of_atoms": 1.54, "density_g_per_cm3": 12.0, "volume_Å3_per_atom": 14.42, "magnetic_order": "none", "formation_energy_with_spin_orbit_eV_per_atom": -0.214, "band_gap_with_spin_orbit_eV": 0.0, "states_at_fermi_level_with_spin_orbit_per_eV_per_atom": 0.66, "dimensions_of_bonding": 3, "is_polar": false, "nearest_neighbours_Å": {"Rh–Rh": 2.66, "Tc–Rh": 2.66, "Rh–Sn": 2.72}, "neighbours": {"Tc": "12 Rh (8 at 2.66 and 4 at 2.72 Å) [cuboctahedron]", "Rh1": "8 Rh at 2.66 Å and 4 Tc at 2.72 Å [cuboctahedron]", "Rh2": "4 Sn at 2.72 Å and 8 Rh at 2.82 Å [cuboctahedron]", "Rh3": "2 Tc at 2.66 Å, 8 Rh (2 at 2.66, 4 at 2.72 and 2 at 2.82 Å) and 2 Sn at 2.82 Å [cuboctahedron]", "Sn": "12 Rh (4 at 2.72 and 8 at 2.82 Å) [cuboctahedron]"}, "shortest_distances_of_other_pairs_Å": {"Tc–Tc": 3.85, "Sn–Sn": 3.85, "Tc–Sn": 3.89}, "lowest_mixture_of_other_formulas": [{"formula": "Rh3Sn", "space_group": "I4/mmm", "share_of_atoms": 0.5, "formation_energy_eV_per_atom": -0.289, "structure_is_from": "our own calculations"}, {"formula": "TcRh2", "space_group": "Cmcm", "share_of_atoms": 0.312, "formation_energy_eV_per_atom": -0.175, "structure_is_from": "Alexandria"}, {"formula": "TcRh8", "space_group": "I4/mmm", "share_of_atoms": 0.188, "formation_energy_eV_per_atom": -0.079, "structure_is_from": "OQMD"}], "energy_above_that_mixture_meV_per_atom": -2}, "structure": {"cell": {"a": 3.852, "c": 7.775}, "sites": [["Tc", "1a", 0, 0, 0], ["Rh", "1c", 0.5, 0.5, 0], ["Rh", "1d", 0.5, 0.5, 0.5], ["Rh", "4i", 0, 0.5, 0.2357], ["Sn", "1b", 0, 0, 0.5]], "relaxed_in": "r²SCAN", "before_relaxation": {"source": "a guess, made by putting other elements into another crystal's structure, and relaxing or resizing it with learned potentials", "space_group": "P4/mmm", "cell": {"a": 3.85, "c": 7.785}, "sites": [["Tc", "1a", 0, 0, 0], ["Rh", "1c", 0.5, 0.5, 0], ["Rh", "1d", 0.5, 0.5, 0.5], ["Rh", "4i", 0, 0.5, 0.2358], ["Sn", "1b", 0, 0, 0.5]]}}, "notes_on_the_results": {"notes": ["The relaxed crystal is itself among the listed phases, one built by analogy with a form of MoRh₆Sn.", "Weak moments appear on a coarse mesh of k-points, but not on the finest."]}, "run_times": {"relaxation_and_ground_state": ["The learned potential PET-MAD, first guess at the structure, which DFT may not use (8 atoms): 15 s on 4 vCPUs (AMD EPYC).", "r²SCAN single point, 14 runs: from 9 s (8 atoms, 294 k-points, light settings) to 61 s (8 atoms, 784 k-points, spin-polarised) on 4 vCPUs (Intel Xeon), summing to 7.0 min.", "r²SCAN single point, 5 runs (spin-polarised): from 13 s (16 atoms, 150 k-points, light settings) to 80 s (16 atoms, 392 k-points) on 16 vCPUs (Intel Xeon), summing to 3.9 min.", "r²SCAN relaxation (8 atoms, 384 k-points, spin-polarised, 4 steps): 19 s on 16 vCPUs (Intel Xeon).", "r²SCAN single point with band energies (8 atoms, 384 k-points, bands at 175 k-points): 19 s on 4 vCPUs (Intel Xeon).", "r²SCAN single point with density of states (8 atoms, 216 k-points, 1,728-point k-mesh for the density of states): 19 s on 4 vCPUs (Intel Xeon).", "r²SCAN+SOC single point with density of states (8 atoms, 216 k-points, 1,728-point k-mesh for the density of states): 11 s on 16 vCPUs (AMD EPYC).", "Together these used 1.7 vCPU-hours."]}}